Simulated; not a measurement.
{"film": "NbSi2", "face": "NbSi₂(10-12)", "precursor": "Nb(CH3)3Cl2", "co_reactants": ["SiHCl3", "H2"], "about": "A calculated cycle of thermal atomic layer deposition (ALD), in growth on one face of the film itself, so it says nothing of nucleation on another material. Its values are calculated, and use a measurement only where they say so. The precursor and the process may never have been tried, and volatility wasn't calculated. * marks an adsorbed species, (g) a gas and (s) a solid. Formulas show which atoms are joined, and no multiple bonds.", "caveat": "In rev-vdW-DF2's tests of this slab with Cl, CO and an adatom, a finer k-mesh than the energies' moved an energy of adsorption by up to 0.006 eV (0.5%), a wider cell (where the site was the same) by 0.01 eV (1.0%), and more held layers by 0.03 eV (2.5%), where the percentages are of those energies' mean size.", "series": ["Thermal ALD on NbSi₂(10-12) with SiHCl3 and then H2, in which the metal's precursor changes", "Thermal ALD on NbSi₂(10-12) from Nb(CH3)3Cl2, in which the co-reactant changes", "Thermal ALD from Nb(CH3)3Cl2 and SiHCl3 and then H2, in which the film or its face changes"], "conditions": "Nb(CH3)3Cl2 at 10 Pa for 2 s, then SiHCl3 at 100 Pa for 10 s, then H2 at 100 Pa for 10 s, each followed by 5 s in vacuum.", "method": {"slab": "The slab was cut from the crystal at rev-vdW-DF2's lattice (a = 4.810, c = 6.607 Å), and is 7.6 Å thick, with its lowest 52% of atoms held and Si outermost. In rev-vdW-DF2 it had the lowest surface energy, by only 1 to 3%, of 24 endings of 6 low-index faces that aren't polar, each in its smallest cell, at chemical potentials midway between those of the film's equilibria with its two neighbouring solids.", "dft": "Plane-wave PAW DFT in our DFT code. Each adsorbed fragment and each step was calculated alone on a slab about 11 to 14 Å wide. Learned potentials proposed poses and paths, and rev-vdW-DF2 gave the structures and the adsorbates' harmonic vibrations. r²SCAN+rVV10, optB88-vdW and RPBE are single points on those. optB88-vdW is close kin to rev-vdW-DF2, so their agreement shows little. RPBE has no dispersion, and can leave a molecule unbound on those structures, which acts as a false barrier to its landing, so its kinetics means little for bulky precursors.", "network": "The steps were listed by rule: the loss of each ligand, the scissions of small fragments, chosen transfers of H and of ligands, and the ways to volatile products. A step outside that list may be faster. A metal complex or silane that any of our cycles doses is taken only in the pose in which it lands, even where a step makes it on the face. Some have a form that is lower by 0.2 to about 2 eV, so such a step can be far too slow. No step here joins C* to C2*, which can matter. ", "rates": "Harmonic transition-state theory, on the adsorbates' own modes less a saddle's lowest, with those under 50 cm⁻¹ raised to that, and ideal gases with their full entropy. There's no tunnelling, and equivalent paths count once. Diffusion and a molecule's landing in its adsorbed state are assumed to have no barrier. An atom joins or leaves a solid, with no barrier, as a bare adatom. On a flat face a lone one usually lies well above the solid, so the last ligand may leave more easily at a real step or island. A metal atom can also do so with one of the face's O, as at a kink, and in a further run with one halogen. Either can give etching, which may or may not be real. Where DFT's layers of a compound film's own elements, or of Al or Zn, gather into islands, atoms also pass straight between those and the solids, which can speed etching as well as growth, though a step's values are a lone adatom's. Other atoms first have to leave theirs.", "simulation": "Our own mean-field rate equations, with 15 sites a nm² and nothing fitted to measurements, ran from the clean face for up to 100 cycles. Residues can go on building up for thousands, so even a growth that isn't marked as still changing may later fall, or stop. By-products never return, one with a metal, Si or B but no C or H leaves no faster than its vapour pressure in that functional allows (where it isn't also a reactant, and the calculated solids and 100 Pa of O2 can make it up; RPBE's is often many powers of ten above the others', and can give false etching), and the face keeps its structure. In a cycle, residues stay on top and block the face, and a solid that their chemical potentials favour is only noted. The precursor was also run by itself, on the steps that all its cycles on this face share, and once more with its metal's carbides, nitrides, oxides and phosphides free to grow and one atomic layer of the film within reach. Any carbon of its own can also become graphite, with no barrier, in a third such run, and in no other. In those three its own O, and its N except on a nitride, are crowded as its other fragments are. No other solid has a surface of its own, so the model can miss the growth of an oxide that ends a real window. The cycles ended sooner only where they repeated exactly, or were very slow to integrate. Any others are marked as still changing if their deposit varied by over 5% plus 0.005 atoms a nm² in the last 30, unless they swing. A swing's mean can depend on the time steps. The metal and each calculated compound of the film's two elements can grow, with no barrier to nucleation or to mixing, though a bare metal atom reaches a compound only through its pure solid, and one atomic layer of the earlier film can react in each cycle, or in the whole of a reactant's run by itself. Many windows rest on that depth. Si or B that nothing takes up stays adsorbed, so its dose limits itself by assumption. Bare foreign adatoms that are under 1e-20 a site name no solid, unless the face also holds islands of them, or bare carbon chains.", "crowding": "A fragment's binding weakens as in DFT's layers of it, or of one with the same two or more atoms other than H, and steeply beyond the densest, which a small cell can make too sharp for a large ligand. Any other, and NH3, is raised by the layer's spreading pressure times its van der Waals footprint, and if it's volatile by at most its binding. Any attraction in DFT's layers is left out, unless single atoms gather into islands. A gas with a calculated vapour pressure counts as volatile above 1e-4 Pa, a sharp switch that can itself start or stop the growth. Only this cycle's own layers lend their curves, so another cycle on this face may crowd the same fragment differently. A molecule that may lie on top of the layer takes almost no room, so one that evaporates slowly can pile up past a layer. A metal complex's saddle is raised as its reactants are, and any other by the mean of its two sides. There are no hydrogen bonds between unlike species, so NH3 and H2O are hindered too much. In 5678 of our rev-vdW-DF2 calculations of a fragment or a saddle in a layer of another, made after this rule was chosen, the mean rise was 0.52 eV, and 0.80 eV by this rule, whose mean error was 0.50 eV (77% of the rises' mean size). 40% of those layers were of O, CO, Cl or F, and 75% on pure metals. A full layer can jam, since a step's products need their whole size in it, which can give a false lack of growth. Growth can be very sensitive to those sizes: making one residue 7% smaller cut one cycle's a hundredfold, and giving fragments that differ only in H their own sizes, in place of one, moved some onsets by over 200 K, in several functionals alike. The model also assumes that H crowds only H, that bare metal atoms crowd only each other, that a co-reactant's own O, N, halogen, Si, B, Al or Zn species crowd only each other (but for O beside a halide or oxide precursor), and that all the rest crowd each other. In DFT's layers those groups do crowd each other. The assumption stands in for a real layer's defects and for reactions on top of it, so the groups' amounts can add up to more than a real face holds. One further run has a single group."}, "checks_against_measurements": ["This model missed our pass mark against published processes (70% of each outcome right, and temperatures within 50 K, better than guessing their median and 75% in order). So did an earlier version, whose cases guided its changes. It ran at its own doses, on flat faces, and is fitted to no case, but wasn't built blind to any. Growth counted, self-limited or not, at any temperature that the paper tried, unless one foreign solid stayed favoured. The figures are rev-vdW-DF2's. Its new cases are too few for a pass. Of 6 processes that grew the metal, it grew it in 3, but all of those are just old cases with one more dose. In 6 that grew an oxide or a nitride, it grew no metal, but nothing else either. For 7 precursors, its temperatures of decomposition were a mean 219 K from the published ones (42% of the absolute temperature; +162 K with its sign), or 120 K (23%; +40 K) if their carbon can become graphite, against 85 K for guessing their median. Many of the published ones are only upper bounds, and one is disputed. On the old cases, which are no test of the changes, it grew the metal in 19 of the 24 that did (RPBE in 4, and rev-vdW-DF2 in 2 if every adsorbate crowds every other), and wrongly in 3 of the 11 that didn't. It was off by 78 K (16%; +58 K) in 18 lowest reported temperatures of growth, against 47 K for guessing, and by 267 K (50%; +255 K) in 8 of decomposition, or 126 K (24%; +37 K) with graphite, against 86 K. Temperatures outside 50 to 650 °C count as those ends, and without graphite 9 of the 15 precursors didn't decompose below 650 °C. Most of the processes that grew the metal burn the ligands of Ru, Rh or Ir, and none confirms the model's growth from a chloride, or of a silicide or an aluminide.", "Against the tabulated enthalpies of 26 whole reactions of 12 precursors (halides, carbonyls and RuO₄), for each molecule of precursor, the mean absolute error was 1.57 eV (47% of the mean size) in rev-vdW-DF2, 1.59 (47%) in r²SCAN+rVV10, 1.94 (57%) in optB88-vdW and 1.76 (52%) in RPBE. Every one was too far uphill in every method, so the methods' spread doesn't show this error. VASP repeated three of them in all but RPBE, and was a further 0.05 to 0.36 eV uphill (2% to 13% of the error). In rev-vdW-DF2, 93 differences between them of over 0.3 eV (5.1 on average) were 15% off, and 95% had the right sign. So rev-vdW-DF2 missed our pass mark (0.5 eV and 15%). For 3 that burn two precursors' ligands, the mean absolute error was 5.53 eV (8.9% of the mean size) in rev-vdW-DF2, 4.46 (7.1%) in r²SCAN+rVV10, 5.67 (9.1%) in optB88-vdW and 4.88 (7.8%) in RPBE. So rev-vdW-DF2 missed our pass mark (the same).", "Against 15 barriers of small molecules on Ru, Rh, Ir and NiAl, derived from measurements (three are those of functionals that match molecular beams, one of them RPBE), the mean absolute error was 0.41 eV (46% of the mean size) in rev-vdW-DF2, 0.50 (55%) in r²SCAN+rVV10, 0.35 (39%) in optB88-vdW and 0.16 (18%) in RPBE. On average rev-vdW-DF2 put the 7 from the gas 0.56 eV (77%) too low, the 5 splittings on the surface 0.29 eV (31%) too low and the 3 recombinations 0.28 eV (22%) too high. In rev-vdW-DF2, 29 differences between them of over 0.2 eV (0.87 on average) were 58% off, and 86% had the right sign. So rev-vdW-DF2 missed our pass mark (0.2 eV and 25%, with differences under 50% off and 85% right in sign). RPBE met it. Trends between faces are barely tested. No measured case had a halogen, a precursor or a large ligand, or was on Mo or a silicide.", "Against 9 binding energies of H, O and small molecules on Ru, Rh and Ir, derived from measurements, the mean absolute error was 0.33 eV (29% of the mean size) in rev-vdW-DF2, 0.49 (43%) in r²SCAN+rVV10, 0.33 (29%) in optB88-vdW and 0.29 (25%) in RPBE. In rev-vdW-DF2, all of them were too strong. RPBE's error is mostly that of NH₃ and two alkanes, which it binds too weakly or not at all. In rev-vdW-DF2, 7 differences between them of over 0.2 eV (0.61 on average) were 25% off, and 100% had the right sign. So rev-vdW-DF2 missed our pass mark (0.2 eV and 25%, with differences under 50% off and 85% right in sign). Trends between faces are barely tested. No measured case had a halogen, a precursor or a large ligand, or was on Mo or a compound."], "this_network": {"fragments": 61, "steps": {"with a saddle": 91, "with an estimated top": 7, "dropped, since a fragment of theirs falls apart by itself": 1}, "layers": 12}, "how_steps_are_given": "Each functional's list is the reaction energy and the barrier (electronic, in eV), and log10 of the rate constant per second at 200, 300 and 400 °C. All are for the bare face, and count from reactants that lie apart, so crowding changes them. A rate is the constant times each reactant's coverage, and a landing's is for one site at its dose's pressure. The bonds and the prefactor are rev-vdW-DF2's, and the prefactor goes with the electronic barrier at 300 °C. The lists of fastest steps rank only scissions, chosen transfers and desorption, and not additions or most other reverse steps, which may be faster.", "cycle": {"simulation": "rev-vdW-DF2's at 400 °C", "outcome": "etching; a dose converts or removes nearly all of the main solid within reach, so the amounts may depend on that assumed depth; the precursor by itself deposits more if its residues can form NbC", "route": "A closed route for one unit of film, which doesn't run at any useful rate. It's pieced together from the commonest steps in any of that simulation's cycles, with a preference for taking up a co-reactant and for ordinary by-products. On balance this route takes up no H2.", "net": {"reaction": "Nb(CH3)3Cl2(g) + 5 SiHCl3(g) → NbSi2(s) + 3 SiCl4(g) + 3/2 C2H4(g) + 3/2 H2(g) + 5 HCl(g)", "electronic energy, and free energy at 200, 300 and 400 °C with each gas at 1 bar, in eV": {"rev-vdW-DF2": [2.86, 0.02, -0.5, -1.02], "r²SCAN+rVV10": [3.46, 0.62, 0.1, -0.42], "optB88-vdW": [3.56, 0.72, 0.2, -0.32], "RPBE": [3.04, 0.2, -0.32, -0.84]}, "agreement": "The functionals disagree on the sign at 300 °C, where they differ by up to 0.70 eV, or 250% of its mean size.", "by_other_methods": {"about": "Enthalpy at 298 K, partly from measurement. The gases and the solid's free atoms are in each method, in Gaussians, with rev-vdW-DF2's vibrations. The atoms condense by their elements' measured enthalpies of sublimation (CRC Handbook, 2000), and a compound forms from its elements in rev-vdW-DF2. It has no spin–orbit coupling, whose lowering of a heavy atom would put deposition further downhill. No rate or simulation uses it. Against the tabulated enthalpies of 12 reductions of gaseous halides and oxides by H₂, the mean absolute error was 0.46 eV (20% of the mean size) in ωB97M-V, 0.55 (23%) in ωB97M(2) and 0.35 (15%) in CCSD(T). So ωB97M-V missed our pass mark (0.5 eV and 15%). On the 26 reactions by which the slabs' methods were checked, the mean absolute error was 0.72 eV (21% of the mean size) in ωB97M-V, 0.85 (25%) in ωB97M(2) and 0.32 (9.4%) in CCSD(T). On the 3 that burn ligands, the mean absolute error was 1.68 eV (2.7% of the mean size) in ωB97M-V, 1.68 (2.7%) in ωB97M(2) and 0.32 (2.1%) in CCSD(T) (on the 1 that gave a value). No scored case had Rh or Ir.", "enthalpy_at_25_°C_eV": {"CCSD(T)": 1.81, "ωB97M-V": 1.92, "ωB97M(2)": 2.03}}}, "doses": [{"dose": "Nb(CH3)3Cl2", "sum": "3/7 NbSi2(s) + Nb(CH3)3Cl2(g) → 2/7 Nb5Si3(s) + 3/2 C2H4(g) + 3/2 H2(g) + 2 Cl*", "steps": [{"step": "Nb(CH3)3Cl2(g) → Nb(CH3)3Cl2*", "rev-vdW-DF2": [-1.72, 0.0, 3.7, 3.7, 3.7], "r²SCAN+rVV10": [-1.68, 0.0, 3.7, 3.7, 3.7], "optB88-vdW": [-1.56, 0.0, 3.7, 3.7, 3.7], "RPBE": [0.41, 0.41, -9.9, -9.0, -8.2]}, {"step": "Nb(CH3)3Cl2* → Nb(CH3)2Cl2* + CH3*", "rev-vdW-DF2": [-1.55, 0.16, 11.4, 11.7, 11.9], "r²SCAN+rVV10": [-1.71, 0.17, 11.3, 11.7, 11.9], "optB88-vdW": [-1.53, 0.16, 11.4, 11.7, 11.9], "RPBE": [-1.63, 0.15, 11.6, 11.9, 12.1], "bonds_at_the_saddle": "Nb–C 3.10 Å", "log10_prefactor": 13.2}, {"step": "Nb(CH3)2Cl2* → Nb(CH3)Cl2* + CH3*", "note": "Its top isn't a converged saddle, but is held where a learned potential's was.", "rev-vdW-DF2": [-1.06, 0.02, 12.5, 12.6, 12.6], "r²SCAN+rVV10": [-1.36, 0.02, 12.5, 12.6, 12.6], "optB88-vdW": [-1.02, 0.01, 12.7, 12.7, 12.7], "RPBE": [-1.37, 0.01, 12.7, 12.7, 12.7], "log10_prefactor": 12.8}, {"step": "Nb(CH3)Cl2* → Nb(CH3)Cl* + Cl*", "rev-vdW-DF2": [-0.02, 0.52, 7.6, 8.5, 9.2], "r²SCAN+rVV10": [0.04, 0.71, 5.6, 6.9, 7.8], "optB88-vdW": [0.04, 0.55, 7.3, 8.3, 9.0], "RPBE": [-0.12, 0.46, 8.2, 9.1, 9.7], "bonds_at_the_saddle": "Nb–Cl 3.41 Å", "log10_prefactor": 13.1}, {"step": "Nb(CH3)Cl* → NbCl* + CH3*", "rev-vdW-DF2": [-0.58, 0.57, 7.2, 8.3, 9.0], "r²SCAN+rVV10": [-0.67, 0.68, 6.0, 7.3, 8.2], "optB88-vdW": [-0.57, 0.53, 7.6, 8.6, 9.3], "RPBE": [-0.64, 0.5, 7.9, 8.9, 9.5], "bonds_at_the_saddle": "Nb–C 3.50 Å", "log10_prefactor": 13.3}, {"step": "NbCl* → Nb* + Cl*", "rev-vdW-DF2": [0.78, 1.2, -0.6, 1.6, 3.2], "r²SCAN+rVV10": [0.58, 1.29, -1.5, 0.9, 2.6], "optB88-vdW": [0.82, 1.22, -0.8, 1.4, 3.0], "RPBE": [1.02, 1.38, -2.5, 0.1, 1.9], "bonds_at_the_saddle": "Nb–Cl 3.40 Å", "log10_prefactor": 12.2}, {"step": "CH3* → CH2* + H*", "times": "3", "rev-vdW-DF2": [0.09, 0.91, 4.4, 5.9, 6.9], "r²SCAN+rVV10": [0.06, 0.94, 4.1, 5.6, 6.7], "optB88-vdW": [0.11, 0.94, 4.1, 5.6, 6.7], "RPBE": [0.25, 0.93, 4.2, 5.7, 6.7], "bonds_at_the_saddle": "C–H 1.76 Å", "log10_prefactor": 13.9}, {"step": "2 CH2* → C2H4*", "times": "3/2", "rev-vdW-DF2": [0.31, 1.26, -0.4, 1.9, 3.6], "r²SCAN+rVV10": [0.4, 1.42, -2.2, 0.5, 2.4], "optB88-vdW": [0.3, 1.31, -1.0, 1.5, 3.2], "RPBE": [0.13, 1.22, -0.1, 2.2, 3.9], "bonds_at_the_saddle": "C–C 2.04 Å", "log10_prefactor": 13.0}, {"step": "C2H4* → C2H4(g)", "times": "3/2", "rev-vdW-DF2": [1.16, 1.16, 5.4, 7.4, 8.8], "r²SCAN+rVV10": [1.36, 1.36, 3.2, 5.7, 7.3], "optB88-vdW": [1.1, 1.1, 6.0, 7.9, 9.3], "RPBE": [0.48, 0.48, 12.6, 13.1, 13.1], "log10_prefactor": 17.6}, {"step": "2 H* → H2*", "times": "3/2", "note": "Its top is the highest of several saddles.", "rev-vdW-DF2": [0.68, 1.35, -0.7, 1.9, 3.7], "r²SCAN+rVV10": [0.78, 1.51, -2.5, 0.4, 2.5], "optB88-vdW": [0.68, 1.31, -0.3, 2.2, 4.0], "RPBE": [0.61, 1.27, 0.1, 2.6, 4.3], "bonds_at_the_saddle": "H–H 0.77 Å", "log10_prefactor": 13.7}, {"step": "H2* → H2(g)", "times": "3/2", "rev-vdW-DF2": [0.23, 0.23, 13.0, 13.1, 13.1], "r²SCAN+rVV10": [0.3, 0.3, 12.4, 12.8, 13.1], "optB88-vdW": [0.16, 0.16, 13.0, 13.1, 13.1], "RPBE": [0.02, 0.02, 13.0, 13.1, 13.1], "log10_prefactor": 15.1}, {"step": "Nb* → Nb(s)", "reaction_energy_eV": {"rev-vdW-DF2": -0.3, "r²SCAN+rVV10": 0.05, "optB88-vdW": -0.34, "RPBE": -0.16}}, {"step": "5/7 NbSi2(s) → 1/7 Nb5Si3(s) + Si*", "times": "3/5", "reaction_energy_eV": {"rev-vdW-DF2": 0.27, "r²SCAN+rVV10": 0.28, "optB88-vdW": 0.15, "RPBE": 0.23}}, {"step": "5/3 Nb(s) + Si* → 1/3 Nb5Si3(s)", "times": "3/5", "reaction_energy_eV": {"rev-vdW-DF2": -1.65, "r²SCAN+rVV10": -1.94, "optB88-vdW": -1.52, "RPBE": -1.67}}]}, {"dose": "SiHCl3", "sum": "2/7 Nb5Si3(s) + 5 SiHCl3(g) + 2 Cl* → 10/7 NbSi2(s) + 3 SiCl4(g) + 5 HCl(g)", "steps": [{"step": "SiHCl3(g) → SiHCl3*", "times": "5", "rev-vdW-DF2": [-0.4, 0.0, 4.8, 4.8, 4.7], "r²SCAN+rVV10": [-0.4, 0.0, 4.8, 4.8, 4.8], "optB88-vdW": [-0.5, 0.0, 4.8, 4.8, 4.8], "RPBE": [0.21, 0.21, -1.0, -0.3, 0.2]}, {"step": "SiHCl3* → SiCl3* + H*", "times": "5", "rev-vdW-DF2": [-0.94, 0.14, 10.8, 11.0, 11.1], "r²SCAN+rVV10": [-0.9, 0.14, 10.7, 10.9, 11.1], "optB88-vdW": [-0.79, 0.21, 10.0, 10.3, 10.6], "RPBE": [-0.47, 0.43, 7.7, 8.4, 8.9], "bonds_at_the_saddle": "Si–H 1.55 Å", "log10_prefactor": 12.2}, {"step": "SiCl3* → SiCl2* + Cl*", "times": "2", "rev-vdW-DF2": [-0.39, 0.12, 11.2, 11.4, 11.6], "r²SCAN+rVV10": [-0.5, 0.15, 10.9, 11.1, 11.3], "optB88-vdW": [-0.38, 0.15, 10.9, 11.1, 11.3], "RPBE": [-0.44, 0.2, 10.4, 10.8, 11.0], "bonds_at_the_saddle": "Cl–Si 2.42 Å", "log10_prefactor": 12.5}, {"step": "SiCl2* → SiCl* + Cl*", "times": "2", "rev-vdW-DF2": [-0.88, 0.21, 10.2, 10.6, 10.9], "r²SCAN+rVV10": [-0.96, 0.3, 9.2, 9.8, 10.2], "optB88-vdW": [-0.76, 0.31, 9.1, 9.7, 10.1], "RPBE": [-0.69, 0.27, 9.6, 10.1, 10.4], "bonds_at_the_saddle": "Si–Cl 2.34 Å", "log10_prefactor": 12.4}, {"step": "SiCl* → Cl* + Si*", "times": "2", "rev-vdW-DF2": [-0.1, 0.69, 5.3, 6.6, 7.5], "r²SCAN+rVV10": [-0.1, 0.89, 3.1, 4.8, 5.9], "optB88-vdW": [-0.16, 0.71, 5.1, 6.4, 7.3], "RPBE": [0.0, 0.83, 3.8, 5.3, 6.4], "bonds_at_the_saddle": "Si–Cl 2.62 Å", "log10_prefactor": 12.6}, {"step": "SiCl3* + Cl* → SiCl4*", "times": "3", "rev-vdW-DF2": [1.19, 1.64, -4.9, -1.8, 0.3], "r²SCAN+rVV10": [1.1, 1.64, -4.9, -1.8, 0.3], "optB88-vdW": [1.06, 1.55, -4.0, -1.1, 0.9], "RPBE": [0.57, 1.34, -1.7, 0.8, 2.6], "bonds_at_the_saddle": "Si–Cl 2.17 Å", "log10_prefactor": 12.6}, {"step": "SiCl4* → SiCl4(g)", "times": "3", "rev-vdW-DF2": [0.41, 0.41, 12.0, 12.5, 12.9], "r²SCAN+rVV10": [0.41, 0.41, 11.9, 12.5, 12.8], "optB88-vdW": [0.52, 0.52, 10.8, 11.6, 12.1], "RPBE": [-0.22, 0.0, 13.0, 13.1, 13.1], "log10_prefactor": 16.1}, {"step": "1/7 Nb5Si3(s) + Si* → 5/7 NbSi2(s)", "times": "2", "reaction_energy_eV": {"rev-vdW-DF2": -0.27, "r²SCAN+rVV10": -0.28, "optB88-vdW": -0.15, "RPBE": -0.23}}, {"step": "Cl* + H* → HCl*", "times": "5", "rev-vdW-DF2": [1.67, 1.72, -4.6, -1.4, 0.9], "r²SCAN+rVV10": [1.86, 1.88, -6.3, -2.8, -0.3], "optB88-vdW": [1.62, 1.7, -4.4, -1.2, 1.0], "RPBE": [1.36, 1.48, -2.0, 0.8, 2.7], "bonds_at_the_saddle": "Cl–H 1.36 Å", "log10_prefactor": 13.7}, {"step": "HCl* → HCl(g)", "times": "5", "rev-vdW-DF2": [0.23, 0.23, 11.8, 12.1, 12.3], "r²SCAN+rVV10": [0.23, 0.23, 11.9, 12.1, 12.3], "optB88-vdW": [0.27, 0.27, 11.4, 11.8, 12.0], "RPBE": [-0.02, 0.0, 13.0, 13.1, 13.1], "log10_prefactor": 14.1}]}]}, "competing_reactions": {"fastest_steps_of_each_reactant_and_ligand": {"Nb(CH3)3Cl2*": [{"step": "Nb(CH3)3Cl2* → Nb(CH3)2Cl2* + CH3*", "values": "as above"}, {"step": "Nb(CH3)3Cl2* → Nb(CH3)3Cl* + Cl*", "rev-vdW-DF2": [-0.61, 0.26, 10.9, 11.4, 11.7], "r²SCAN+rVV10": [-0.8, 0.27, 10.9, 11.3, 11.7], "optB88-vdW": [-0.46, 0.27, 10.9, 11.3, 11.7], "RPBE": [-0.93, 0.19, 11.7, 12.0, 12.3], "bonds_at_the_saddle": "Nb–Cl 3.38 Å", "log10_prefactor": 13.7}, {"step": "Nb(CH3)3Cl2* → Nb(CH2)(CH3)2Cl2* + H*", "rev-vdW-DF2": [-0.79, 0.49, 9.0, 9.7, 10.2], "r²SCAN+rVV10": [-0.95, 0.53, 8.6, 9.3, 9.9], "optB88-vdW": [-0.72, 0.5, 8.9, 9.6, 10.1], "RPBE": [-1.09, 0.51, 8.7, 9.5, 10.0], "bonds_at_the_saddle": "C–H 1.76 Å", "log10_prefactor": 14.0}, {"step": "Nb(CH3)3Cl2* → Nb(CH3)3Cl2(g)", "rev-vdW-DF2": [1.72, 1.72, 4.0, 7.0, 9.1], "r²SCAN+rVV10": [1.68, 1.68, 4.4, 7.4, 9.4], "optB88-vdW": [1.56, 1.56, 5.6, 8.4, 10.2], "RPBE": [-0.41, 0.0, 13.0, 13.1, 13.1], "log10_prefactor": 22.1}], "SiHCl3*": [{"step": "SiHCl3* → SiHCl3(g)", "rev-vdW-DF2": [0.4, 0.4, 12.3, 12.8, 13.1], "r²SCAN+rVV10": [0.4, 0.4, 12.3, 12.8, 13.1], "optB88-vdW": [0.5, 0.5, 11.2, 11.9, 12.4], "RPBE": [-0.21, 0.0, 13.0, 13.1, 13.1], "log10_prefactor": 16.3}, {"step": "SiHCl3* → SiHCl2* + Cl*", "note": "Its top isn't a converged saddle, but is held where a learned potential's was.", "rev-vdW-DF2": [-1.12, 0.05, 11.6, 11.7, 11.7], "r²SCAN+rVV10": [-1.18, 0.03, 11.9, 11.9, 11.9], "optB88-vdW": [-0.98, 0.14, 10.7, 10.9, 11.1], "RPBE": [-0.65, 0.27, 9.3, 9.7, 10.1], "log10_prefactor": 12.1}, {"step": "SiHCl3* → SiCl3* + H*", "values": "as above"}], "H2*": [{"step": "H2* → H2(g)", "values": "as above"}, {"step": "H2* → 2 H*", "note": "Its top is the highest of several saddles.", "rev-vdW-DF2": [-0.68, 0.67, 6.6, 7.8, 8.7], "r²SCAN+rVV10": [-0.78, 0.73, 6.0, 7.3, 8.3], "optB88-vdW": [-0.68, 0.63, 7.0, 8.2, 9.1], "RPBE": [-0.61, 0.65, 6.8, 8.0, 8.9], "bonds_at_the_saddle": "H–H 0.77 Å", "log10_prefactor": 13.7}, {"step": "H2* + Cl* → HCl* + H*", "rev-vdW-DF2": [0.99, 1.32, 0.0, 2.3, 4.0], "r²SCAN+rVV10": [1.07, 1.41, -1.0, 1.5, 3.3], "optB88-vdW": [0.94, 1.3, 0.3, 2.5, 4.1], "RPBE": [0.74, 1.21, 1.2, 3.3, 4.8], "bonds_at_the_saddle": "H–H 1.06 Å, H–Cl 1.52 Å", "log10_prefactor": 13.9}], "CH3*": [{"step": "CH3* → CH2* + H*", "values": "as above"}, {"step": "CH3* → CH3(g)", "rev-vdW-DF2": [2.55, 2.55, -9.3, -4.8, -1.7], "r²SCAN+rVV10": [2.52, 2.52, -8.9, -4.5, -1.4], "optB88-vdW": [2.48, 2.48, -8.6, -4.2, -1.1], "RPBE": [2.03, 2.03, -3.7, -0.2, 2.3], "log10_prefactor": 17.7}]}, "the_precursor_alone": {"about": "One dose and purge of the precursor on the clean face at 400 °C, in rev-vdW-DF2's simulation.", "gases_given_off_less_taken_up_per_nm2": {"H2(g)": 12, "Nb(CH3)3Cl2(g)": -3.5, "C2H2(g)": 2.4, "HCl(g)": 0.98, "SiCl2(g)": 0.75, "NbCl4(g)": 0.12, "C2H4(g)": 0.086}, "left_on_each_nm2": {"SiCl*": 2.7, "CHC*": 1.9, "Cl*": 1.2, "C2*": 0.81, "Si*": 0.59, "SiCH3*": 0.14}, "one_of_its_routes": "3/7 NbSi2(s) + Nb(CH3)3Cl2(g) → 2/7 Nb5Si3(s) + 3/2 C2H2(g) + 3 H2(g) + 2 Cl*", "steps": [{"step": "Nb(CH3)3Cl2(g) → Nb(CH3)3Cl2*", "values": "as above"}, {"step": "Nb(CH3)3Cl2* → Nb(CH3)2Cl2* + CH3*", "values": "as above"}, {"step": "Nb(CH3)2Cl2* → Nb(CH3)Cl2* + CH3*", "values": "as above"}, {"step": "Nb(CH3)Cl2* → Nb(CH3)Cl* + Cl*", "values": "as above"}, {"step": "Nb(CH3)Cl* → NbCl* + CH3*", "values": "as above"}, {"step": "NbCl* → Nb* + Cl*", "values": "as above"}, {"step": "CH3* → CH2* + H*", "times": "3", "values": "as above"}, {"step": "CH2* → CH* + H*", "times": "3", "rev-vdW-DF2": [-0.16, 0.54, 8.4, 9.2, 9.8], "r²SCAN+rVV10": [-0.18, 0.64, 7.4, 8.4, 9.1], "optB88-vdW": [-0.17, 0.58, 8.0, 8.9, 9.5], "RPBE": [-0.1, 0.6, 7.8, 8.7, 9.4], "bonds_at_the_saddle": "C–H 1.62 Å", "log10_prefactor": 14.0}, {"step": "2 CH* → C2H2*", "times": "3/2", "rev-vdW-DF2": [0.37, 1.13, 1.4, 3.5, 5.0], "r²SCAN+rVV10": [0.37, 1.32, -0.6, 1.9, 3.6], "optB88-vdW": [0.4, 1.22, 0.5, 2.7, 4.3], "RPBE": [0.22, 1.16, 1.1, 3.3, 4.8], "bonds_at_the_saddle": "C–C 1.82 Å", "log10_prefactor": 13.4}, {"step": "C2H2* → C2H2(g)", "times": "3/2", "rev-vdW-DF2": [2.67, 2.67, -10.6, -5.8, -2.4], "r²SCAN+rVV10": [2.96, 2.96, -13.6, -8.3, -4.5], "optB88-vdW": [2.61, 2.61, -9.9, -5.2, -1.9], "RPBE": [2.07, 2.07, -4.2, -0.5, 2.1], "log10_prefactor": 17.8}, {"step": "2 H* → H2*", "times": "3", "values": "as above"}, {"step": "H2* → H2(g)", "times": "3", "values": "as above"}, {"step": "Nb* → Nb(s)", "values": "as above"}, {"step": "5/7 NbSi2(s) → 1/7 Nb5Si3(s) + Si*", "times": "2", "values": "as above"}, {"step": "1/2 Nb(s) + Si* → 1/2 NbSi2(s)", "times": "2", "reaction_energy_eV": {"rev-vdW-DF2": -0.68, "r²SCAN+rVV10": -0.78, "optB88-vdW": -0.56, "RPBE": -0.66}}]}, "by_thermodynamics": {"about": "Each reactant's most favourable overall reaction by itself or with the film, whatever its rate, among the calculated solids and this network's gases, by rev-vdW-DF2's free energy at 300 °C.", "Nb(CH3)3Cl2": {"reaction": "5/6 NbSi2(s) + Nb(CH3)3Cl2(g) → 11/6 NbC(s) + 7/6 SiC(s) + 1/2 SiCl4(g) + 9/2 H2(g)", "electronic energy, and free energy at 200, 300 and 400 °C with each gas at 1 bar, in eV": {"rev-vdW-DF2": [-1.34, -3.97, -4.34, -4.73], "r²SCAN+rVV10": [-1.01, -3.64, -4.01, -4.39], "optB88-vdW": [-1.41, -4.04, -4.41, -4.79], "RPBE": [0.0, -2.62, -3.0, -3.38]}, "agreement": "The functionals agree on the sign at 300 °C, where they differ by up to 1.41 eV, or 36% of its mean size."}, "SiHCl3": {"reaction": "SiHCl3(g) → 1/4 Si(s) + 3/4 SiCl4(g) + 1/2 H2(g)", "electronic energy, and free energy at 200, 300 and 400 °C with each gas at 1 bar, in eV": {"rev-vdW-DF2": [-0.01, -0.08, -0.09, -0.1], "r²SCAN+rVV10": [0.0, -0.07, -0.08, -0.09], "optB88-vdW": [0.0, -0.06, -0.07, -0.09], "RPBE": [0.08, 0.01, 0.0, -0.01]}, "agreement": "The functionals disagree on the sign at 300 °C, where they differ by up to 0.09 eV."}, "H2": "none"}, "decomposition_in_the_gas": {"method": "Single points in Gaussian bases in our DFT code, on PBE0-D3(BJ) structures, for the single steps that a search with the learned potential OrbMol-v2 found likeliest. Saddles have transition-state theory's rates, and bonds that break without one a ceiling, from rejoining at every collision. The rates are for 10 Pa of the vapour in 100 Pa of N2, and are forward ones alone, so less is lost where the products rejoin. Surfaces, chains and routes of several steps aren't counted, and can be far faster. Against 5 measured rates of silanes' and aluminium alkyls' eliminations at high pressure, the rates were off by a mean factor of 18.1 in ωB97M-V, 19.8 in PBE0-D3(BJ) and 86.0 in r²SCAN-D4. As free-energy barriers, in ωB97M-V, 8 differences between them of over 0.2 eV (0.68 on average) were 29% off, and 100% had the right sign. So ωB97M-V missed our pass mark (tenfold, with differences under 50% off and 85% right in sign). No transition metal's rate was checked, nor the slowing at low pressure. These rates aren't in the simulation.", "Nb(CH3)3Cl2": {"fastest_at_400_°C": "Nb(CH3)3Cl2 → Nb(CH3)2Cl2 + CH3", "doubts": ["The total lacks Nb(CH3)3Cl2 → Nb(CH3)Cl2 + C2H6, which has no rate but may be faster."], "log10 of a ceiling on the calculated channels' forward rate per second at 200, 300 and 400 °C": {"ωB97M-V": [-1.5, 2.0, 4.1], "PBE0-D3(BJ)": [-1.5, 2.0, 4.1], "r²SCAN-D4": [-1.4, 2.1, 4.1], "ωB97M(2)": [-2.2, 1.2, 3.6], "CCSD(T)": [-1.9, 1.4, 3.7]}}, "SiHCl3": {"fastest_at_400_°C": "SiHCl3 → SiCl2 + HCl", "log10 of the calculated channels' forward rate per second at 200, 300 and 400 °C": {"ωB97M-V": [-18.0, -12.5, -8.6], "PBE0-D3(BJ)": [-16.2, -11.0, -7.4], "r²SCAN-D4": [-15.6, -10.5, -7.0], "ωB97M(2)": [-18.8, -13.1, -9.2], "CCSD(T)": [-18.4, -12.8, -8.9]}}, "H2": {"fastest_at_400_°C": "H2 → 2 H", "log10 of a ceiling on the calculated channels' forward rate per second at 200, 300 and 400 °C": {"ωB97M-V": [-39.8, -31.6, -25.8], "PBE0-D3(BJ)": [-38.0, -30.1, -24.5], "r²SCAN-D4": [-39.4, -31.3, -25.6], "ωB97M(2)": [-39.8, -31.6, -25.8], "CCSD(T)": [-40.2, -31.9, -26.1]}}}}, "simulated_growth": {"about": "Simulated every 25 °C. Growth is the metal's atoms a nm² in the last cycle, and counts from 0.15. It's unlimited, as in chemical vapour deposition, if it's over 30 or if a dose of the precursor by itself still deposits over a quarter as much after 200 to 1,900 s of it, on the shared steps, which lack any traps or routes that this cycle's add. That deposit may then still be changing, by tenfold or more. What one reactant deposits otherwise is named at about that share, and etching is a net loss of the metal. Such rates assume an endless supply of gas. Self-limited growth needn't be saturated, since the cycle may clear the residues that stop a reactant by itself. A window is where growth is self-limited, the metal's share of the deposit is within 9 at.% of the film's, the precursor doesn't go on depositing with its residues, and no foreign solid is named. One is named only if it's favoured at the end of every dose (in unlimited growth, of the precursor's), among the elements and the incomplete set of compounds, nearly all binary, that were calculated. The face also has to hold over one atom a nm² of each of its foreign elements, even if only in whole ligands, so a solid may be favoured within a window too. Of several, the one that gains most for each of its atoms is named, though another may be more stable. All four functionals put every checked deposition from a halide, a carbonyl or RuO4 too far uphill, by about half of its enthalpy's mean size, so a lack of growth, or etching, may be false even where they agree.", "doubt": "Any metal from the precursor by itself grows at this compound face's rates, though it would soon cover the face, so such growth may be false. The precursor's carbon has no sink in the model's main runs, so any that stays shuts the face, and limits the growth by assumption. A lack of deposition by the precursor alone, or a window's upper end, is therefore no sign that it's stable. In the other limit, if its carbon can also become graphite with no barrier, which may be too easy, the precursor alone first goes on depositing at 300 °C in rev-vdW-DF2. Only bare C atoms and chains become graphite, so any other fragments can jam the face, and delay that by over 100 K. In rev-vdW-DF2 at 350 to 400 °C a dose converts or removes nearly all of the main solid in the one layer within reach, so with a deeper reach it might go on. Near or below the simulated amounts of Cl* and Si*, DFT's layers rebuild the face or react, so their saturation is unsure, and a real face may go on reacting.", "rev-vdW-DF2": {"outcomes": {"50 to 100 °C": "no growth of NbSi2, with solid C favoured", "125 °C": "no growth of NbSi2, with solid NbC favoured", "150 °C": "no growth of NbSi2, with solid Nb3Cl7 favoured", "175 to 250 °C": "etching, with solid C favoured", "275 to 300 °C": "etching", "325 °C": "etching; the precursor by itself deposits more if its residues can form NbC", "350 to 650 °C": "etching; a dose converts or removes nearly all of the main solid within reach, so the amounts may depend on that assumed depth; the precursor by itself deposits more if its residues can form NbC"}, "°C": [100, 150, 200, 250, 300, 350, 400], "Nb in a cycle": [0, -0.13, -0.16, -0.42, -2.1, -5.0, -5.0], "Si in a cycle": [-0.093, -0.27, -0.32, -0.85, -4.2, -10, -10], "Nb from the precursor alone, with no sink for its carbon": [0, 0.017, 0.015, 0.03, 0, 0.0051, 0.0069], "the same if its residues can form solids": [0, 0.017, 0.025, 0.038, 0.15, 0.45, 1.3], "Nb from the precursor alone, if its residues can form solids, and its carbon graphite, with no barrier": [0, 0.017, 0, 0.019, 0.2, 1.1, 4.1], "still_changing_in_the_last_cycle": "50 and 125 °C", "where_the_film_loses_almost_only_Si,_which_can't_last": "75 to 100 °C", "C left in broken ligands by its first dose": [5.2, 6.1, 6.7, 6.9, 6.8, 6.3, 5.5], "at_150_°C_where_the_cycles_give_no_growth": {"left_on_each_nm2": {"Cl*": 6.3, "H*": 1.7, "SiCl3*": 0.56, "SiCl*": 0.37}}}, "r²SCAN+rVV10": {"outcomes": {"50 to 125 °C": "no growth of NbSi2, with solid C favoured", "150 °C": "no growth of NbSi2, with solid NbC favoured", "175 °C": "no growth of NbSi2", "200 °C": "no growth of NbSi2, with solid NbC favoured", "225 °C": "no growth of NbSi2, with solid C favoured", "250 °C": "etching, with solid C favoured", "275 to 300 °C": "no growth of NbSi2, with solid C favoured", "325 to 350 °C": "no growth of NbSi2", "375 °C": "etching", "400 to 475 °C": "etching; the precursor by itself deposits more if its residues can form NbC", "500 to 650 °C": "etching; a dose converts or removes nearly all of the main solid within reach, so the amounts may depend on that assumed depth; the precursor by itself deposits more if its residues can form NbC"}, "°C": [100, 150, 200, 250, 300, 350, 400], "Nb in a cycle": [0, -0.017, -0.064, -0.19, -0.035, -0.044, -0.52], "Si in a cycle": [-0.032, -0.031, -0.13, -0.37, -0.069, -0.088, -1.1], "Nb from the precursor alone, with no sink for its carbon": [0, 0.01, 0, 0.013, 0.018, 0, 0], "the same if its residues can form solids": [0, 0.01, 0, 0.026, 0.024, 0.073, 0.26], "Nb from the precursor alone, if its residues can form solids, and its carbon graphite, with no barrier": [0, 0.01, 0, 0.021, 0.0096, 0.13, 0.66], "still_changing_in_the_last_cycle": "150 °C", "where_the_film_loses_almost_only_Si,_which_can't_last": "100 to 125 °C", "C left in broken ligands by its first dose": [4.7, 5.1, 5.6, 6.7, 6.6, 6.5, 6.2], "at_350_°C_where_the_cycles_give_no_growth": {"left_on_each_nm2": {"Cl*": 4.5, "SiCl*": 2.2, "Si*": 1.4, "SiCH3*": 0.27}, "most_limiting_step": "Cl* + H* → HCl*, in the dose and purge of H2. Its barrier on the bare face is 1.88 eV. Made ten times faster both ways, it raises the growth a few cycles later from -0.044 to 1.2, the most of 42 tried that pile up no residue. Over the last 20 of 200 more cycles the mean growth is 1.2 with that haste, and -0.044 without."}}, "optB88-vdW": {"outcomes": {"50 to 100 °C": "no growth of NbSi2, with solid C favoured", "125 to 150 °C": "no growth of NbSi2, with solid Nb3Cl8 favoured", "175 °C": "etching", "200 to 225 °C": "etching, with solid C favoured", "250 °C": "etching", "275 to 325 °C": "etching; a dose converts or removes nearly all of the main solid within reach, so the amounts may depend on that assumed depth", "350 to 650 °C": "etching; a dose converts or removes nearly all of the main solid within reach, so the amounts may depend on that assumed depth; the precursor by itself deposits more if its residues can form NbC"}, "°C": [100, 150, 200, 250, 300, 350, 400], "Nb in a cycle": [0, -0.1, -0.2, -1.1, -5.0, -5.0, -5.0], "Si in a cycle": [0, -0.2, -0.41, -2.2, -10, -10, -10], "Nb from the precursor alone, with no sink for its carbon": [0, 0.019, 0.009, 0.02, 0, 0, 0], "the same if its residues can form solids": [0, 0.019, 0.023, 0.024, 0.083, 0.23, 0.66], "Nb from the precursor alone, if its residues can form solids, and its carbon graphite, with no barrier": [0, 0.019, 0.015, 0.022, 0.15, 0.73, 2.5], "still_changing_in_the_last_cycle": "100 °C", "where_the_film_loses_almost_only_Si,_which_can't_last": "50 to 75 °C", "C left in broken ligands by its first dose": [4.6, 5.6, 6.5, 7.0, 6.7, 6.1, 5.5], "at_150_°C_where_the_cycles_give_no_growth": {"left_on_each_nm2": {"Cl*": 5.8, "H*": 1.8, "CH2*": 0.65, "SiCl*": 0.18}}}, "RPBE": {"outcomes": {"50 to 650 °C": "no growth of NbSi2"}, "°C": [100, 150, 200, 250, 300, 350, 400], "Nb in a cycle": [0, 0, 0, 0, 0, 0, 0], "Si in a cycle": [0, 0, 0, 0, 0.0099, 0, 0], "Nb from the precursor alone, with no sink for its carbon": [0, 0, 0, 0, 0, 0, 0], "Nb from the precursor alone, if its residues can form solids, and its carbon graphite, with no barrier": [0, 0, 0, 0, 0, 0, 0], "still_changing_in_the_last_cycle": "325 to 350 and 550 to 600 °C", "where_the_film_loses_almost_only_Si,_which_can't_last": "475 to 525 °C", "C left in broken ligands by its first dose": [0, 0, 0, 0, 0, 0, 0], "at_400_°C_where_the_cycles_give_no_growth": {"left_on_each_nm2": {"Si*": 2.2}, "most_limiting_step": "Nb(CH3)3Cl2* → Nb(CH3)3Cl* + Cl*, in the dose and purge of Nb(CH3)3Cl2. Its barrier on the bare face is 0.19 eV. Made ten times faster both ways, it raises the growth a few cycles later from 3.6e-08 to 1.1e-07, the most of 35 tried that pile up no residue. Over the last 20 of 200 more cycles the mean growth is 9.6e-08 with that haste, and 2.5e-08 without."}}, "rev-vdW-DF2, if every adsorbate crowds every other": {"50 °C": "no growth of NbSi2", "75 to 100 °C": "no growth of NbSi2, with solid NbC favoured", "125 °C": "no growth of NbSi2, with solid C favoured", "150 to 200 °C": "no growth of NbSi2, with solid NbC favoured", "225 to 250 °C": "no growth of NbSi2", "275 °C": "self-limited growth, off the film's composition", "300 to 500 °C": "self-limited growth, off the film's composition; the precursor by itself deposits more if its residues can form NbC", "525 °C": "no growth of NbSi2; the precursor by itself deposits more if its residues can form NbC", "550 to 600 °C": "etching; the precursor by itself deposits more if its residues can form NbC", "625 to 650 °C": "etching; a dose converts or removes nearly all of the main solid within reach, so the amounts may depend on that assumed depth; the precursor by itself deposits more if its residues can form NbC"}, "rev-vdW-DF2, if a metal atom can join or leave the film with one halogen, as at a kink": {"50 to 150 °C": "no growth of NbSi2, with solid C favoured", "175 °C": "etching, with solid C favoured", "200 to 225 °C": "no growth of NbSi2, with solid C favoured", "250 to 300 °C": "etching, with solid C favoured", "325 °C": "etching, with solid C favoured; the precursor by itself deposits more if its residues can form NbC", "350 °C": "etching; the precursor by itself deposits more if its residues can form NbC", "375 to 650 °C": "etching; a dose converts or removes nearly all of the main solid within reach, so the amounts may depend on that assumed depth; the precursor by itself deposits more if its residues can form NbC"}}, "one_simulated_cycle": {"about": "Cycle 4 of rev-vdW-DF2's simulation at 400 °C, on each nm². Only the largest amounts are given.", "doses": [{"dose": "Nb(CH3)3Cl2", "gases_given_off_less_taken_up": {"H2(g)": 11, "Nb(CH3)3Cl2(g)": -3.5, "C2H2(g)": 2.4, "HCl(g)": 1.1, "SiCl2(g)": 0.96, "NbCl4(g)": 0.11, "C2H4(g)": 0.071}, "left_after_its_purge": {"SiCl*": 2.9, "CHC*": 1.8, "Cl*": 1.1, "C2*": 0.85, "Si*": 0.66}, "change_in_solids": {"NbSi2(s)": -2.7, "Nb5Si3(s)": 1.1, "Nb3Si2(s)": 0.19}}, {"dose": "SiHCl3", "gases_given_off_less_taken_up": {"SiHCl3(g)": -390, "SiCl2(g)": 260, "HCl(g)": 120, "H2(g)": 110, "SiCl4(g)": 110, "SiH2Cl2(g)": 26, "NbCl4(g)": 5.5}, "left_after_its_purge": {"Cl*": 5.5, "SiCl*": 2.5, "Si*": 0.24}, "change_in_solids": {"NbSi2(s)": -2.3, "Nb5Si3(s)": -1.1, "Nb3Si2(s)": -0.19}}, {"dose": "H2", "gases_given_off_less_taken_up": {"HCl(g)": 7.3, "H2(g)": -3.6, "SiCl2(g)": 0.0084, "SiH2Cl2(g)": 0.0053}, "left_after_its_purge": {"Si*": 2.8, "Cl*": 0.69}, "change_in_solids": {}}]}, "simulated_window_up_to_400_°C": {"rev-vdW-DF2": "none", "r²SCAN+rVV10": "none", "optB88-vdW": "none", "RPBE": "none", "agreement": "No functional has one.", "rev-vdW-DF2, if every adsorbate crowds every other": "none", "rev-vdW-DF2, if a metal atom can join or leave the film with one halogen, as at a kink": "none"}}